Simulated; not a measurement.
{"formula": "ScPdGa", "space_group": "P6_3/mmc", "property": "electric field gradients and quadrupole couplings", "method": {"name": "r²SCAN", "program": "our DFT code", "known_error": "In our tests on 74 crystals, 83 quadrupole couplings of various elements lay typically 10% from the measured ones, and within 25% four times in five, though small ones can be far off."}, "notes": ["The gradients are for atoms at rest. Vzz is the tensor's principal value of largest size. A coupling is the size of eQVzz/h, for the isotope's tabulated quadrupole moment Q (Stone, IAEA, INDC(NDS)-0833, 2021).", "The gradient at Pd is what is left of large parts that cancel. In our repeats of gradients over 0.3 × 10²¹ V/m² that passed our other checks, our DFT code's and VASP's sizes differed by over a quarter at 3 of 36 sites of Pd and 12 of 55 of Pt."], "caution": "Some of these results are doubtful; see the notes after them.", "values": {"sites": {"Sc": {"Vzz_1e21_V_per_m2": -0.35, "asymmetry": 0.0, "isotope": "45Sc", "quadrupole_coupling_size_MHz": 1.89, "highest_NQR_line_MHz": 0.404}, "Pd": {"Vzz_1e21_V_per_m2": 14.1, "asymmetry": 0.0, "isotope": "105Pd", "quadrupole_coupling_size_MHz": 226, "highest_NQR_line_MHz": 67.7}, "Ga": {"Vzz_1e21_V_per_m2": 14.7, "asymmetry": 0.0, "Vzz_axis": "along c", "isotope": "69Ga", "quadrupole_coupling_size_MHz": 60.7, "highest_NQR_line_MHz": 30.3}}}, "structure": {"cell": {"a": 4.4, "c": 6.117}, "sites": [["Sc", "2a", 0, 0, 0], ["Pd", "2c", "1/3", "2/3", 0.25], ["Ga", "2d", "1/3", "2/3", 0.75]], "relaxed_in": "r²SCAN", "starting_structure": "a calculated one from the Open Quantum Materials Database"}, "ground_state": {"method": "r²SCAN", "program": "our DFT code", "energy_above_hull_meV_per_atom": 7, "magnetic_order": "none"}, "notes_on_the_results": {"notes": ["By Löwdin's projections, Ga's p orbital along the axis of Vzz holds 0.68 electrons, and the two across it 0.98 each on average. These counts move charge from anions to cations, so they compare only between sites with like neighbours, and to about 0.03 electron. In our tests such counts followed large changes of a gradient, but not always those of about 10%.", "At Sc and Pd, a coarser mesh of k-points may change the gradient by up to a quarter, or by 0.04 × 10²¹ V/m² where it is small.", "The remaining notes are on the crystal's structure and ground state.", "The crystal lies 7 meV per atom above another structure of this formula, one from the Materials Project in space group Pnma."]}, "run_times": {"this_property": ["Our DFT code, r²SCAN single point with electric field gradients (6 atoms, 5,054 k-points): 17 s on 16 vCPUs (Intel Xeon).", "Our DFT code, r²SCAN single point with electric field gradients (6 atoms, 2,475 k-points): 14 s on 4 vCPUs (AMD EPYC).", "Our DFT code, r²SCAN single point (6 atoms, 968 k-points): 11 s on 4 vCPUs (AMD EPYC).", "Together these used 6.2 vCPU-minutes."]}}